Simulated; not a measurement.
{"formula": "Sc2Rh4Pd2B", "space_group": "I4/mmm", "property": "magnetic moments under pressure", "method": {"name": "r²SCAN, from cells of slightly less and more volume with the shape and atoms relaxed, at 0 K", "program": "dft", "known_error": "In our tests of r²SCAN on three strongly magnetic metals, the net moment's fall with pressure was within 12% of the measured one in two of them, but three times too small in YFe₂, and in 29 crystals whose d ln m/d ln V was 1 or more, another meta-GGA found no magnetic order in half, and typically differed by a factor of two in the rest."}, "caution": "The crystal's structure or ground state is in some doubt; see the notes after the results.", "structure": {"cell": {"a": 5.677, "c": 8.003}, "sites": [["Sc", "4d", 0, 0.5, 0.25], ["Rh", "8h", 0.2561, 0.2561, 0], ["Pd", "4e", 0, 0, 0.2606], ["B", "2a", 0, 0, 0]], "relaxed_in": "r²SCAN", "starting_structure": "a calculated one from the Alexandria database"}, "values": {"log_moment_slope_with_log_volume": 7.71, "hydrostatic_bulk_modulus_GPa": 192}, "ground_state": {"method": "r²SCAN", "program": "dft", "energy_above_hull_meV_per_atom": 23, "magnetic_order": "ferromagnetic", "kind_of_order_is_decided_in_this_method": false}, "notes_on_the_results": {"notes": ["With 2% less and more volume (steps of 0.02 in ln V), and the shape and atoms relaxed, in the same magnetic order, the pressure changes by +4.02 and −3.66 GPa, which is a bulk modulus of 192 GPa. Each 1% of volume changes a by 0.32% and c by 0.36%.", "The integral of the spin density's size, which is 0.18 μB per atom, changes by −17.59% when squeezed and by +13.23% when stretched, so d ln m/d ln V is 7.71. The net moment changes by −0.195 and +0.142 μB per formula unit.", "The remaining notes are on the crystal's structure and ground state.", "The magnetic order is undecided, since the lowest states are too close to rank with confidence. DFT often gives a metal weak moments that the real one lacks, so this one's may not be real."]}, "run_times": {"this_property": ["r²SCAN relaxation in a fixed cell, 7 runs (9 atoms, 9×9×9 k-mesh, spin-polarised): from 15 s (2 steps) to 25 s (3 steps) on 16 vCPUs (AMD EPYC), summing to 2.2 min."]}}